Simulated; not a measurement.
{"formula": "Cs3BaCd2Cl9", "space_group": "P-3m1", "property": "relaxed structure and formation energy", "method": {"name": "r²SCAN+rVV10", "program": "dft"}, "notes": ["A learned potential took the relaxation's first steps, and DFT finished it. No distortion of lower symmetry was looked for, except any that an order of spins or orbitals brings, so the crystal may be unstable against one.", "The hull is built from a list of measured and predicted phases of these elements, in the same method. Most of those were relaxed by a learned potential and then loosely by DFT, which in a few left the potential's cell as it was.", "A label such as Cs1 counts that element's sites, in the structure's order.", "The formation energy is relative to bcc Cs, bcc Ba, hcp Cd and Cl₂ molecules.", "Our list of phases has no other structure of this formula, so none was compared.", "The gap of a halide in r²SCAN+rVV10 is typically 25 to 35% too narrow, by our tests."], "values": {"formation_energy_eV_per_atom": -2.12, "energy_above_hull_meV_per_atom": 46, "cohesive_energy_eV_per_atom": 3.39, "band_gap_eV": 3.91, "gap_is_direct": true, "least_direct_gap_eV": 3.91, "density_g_per_cm3": 3.7, "volume_Å3_per_atom": 32.27, "magnetic_order": "none", "dimensions_of_bonding": 3, "is_polar": false, "nearest_neighbours_Å": {"Cd–Cl": 2.58, "Ba–Cl": 2.95, "Cs–Cl": 3.67}, "neighbours": {"Cs1": "12 Cl (6 at 3.76 and 6 at 3.80 Å) [CsCl₁₂ cuboctahedron]", "Cs2": "12 Cl (3 at 3.67, 6 at 3.80 and 3 at 4.31 Å) [CsCl₁₂ cuboctahedron]", "Ba": "6 Cl at 2.95 Å [BaCl₆ octahedron, angles 84 to 96°]", "Cd": "6 Cl (3 at 2.58 and 3 at 2.64 Å) [CdCl₆ octahedron]", "Cl1": "2 Cd at 2.64 Å (180° apart) and 4 Cs (2 at 3.67 and 2 at 3.80 Å)", "Cl2": "1 Cd at 2.58 Å, 1 Ba at 2.95 Å and 4 Cs (1 at 3.76, 2 at 3.80 and 1 at 4.31 Å)"}, "lowest_mixture_of_other_formulas": [{"formula": "Cs3Cd2Cl7", "space_group": "I4/mmm", "share_of_atoms": 0.8, "formation_energy_eV_per_atom": -1.95, "structure_is_from": "Alexandria"}, {"formula": "BaCl2", "space_group": "Pnma", "share_of_atoms": 0.2, "formation_energy_eV_per_atom": -3.03, "structure_is_from": "the Materials Project"}], "energy_above_that_mixture_meV_per_atom": 46}, "structure": {"cell": {"a": 7.595, "c": 9.692}, "sites": [["Cs", "1a", 0, 0, 0], ["Cs", "2d", "1/3", "2/3", 0.3031], ["Ba", "1b", 0, 0, 0.5], ["Cd", "2d", "1/3", "2/3", 0.848], ["Cl", "3e", 0.5, 0, 0], ["Cl", "6i", 0.174, 0.826, 0.6921]], "relaxed_in": "r²SCAN+rVV10", "before_relaxation": {"source": "a calculated one from the Alexandria database", "space_group": "P-3m1", "cell": {"a": 7.736, "c": 9.943}, "sites": [["Cs", "1a", 0, 0, 0], ["Cs", "2d", "1/3", "2/3", 0.2919], ["Ba", "1b", 0, 0, 0.5], ["Cd", "2d", "1/3", "2/3", 0.8442], ["Cl", "3e", 0.5, 0, 0], ["Cl", "6i", 0.1732, 0.8268, 0.6929]]}}, "notes_on_the_results": {"notes": ["Through its 6 Cl, Ba shares corners with 6 Cd. Through its 6 Cl, Cd shares corners with 3 Ba and 3 Cd (Cd–Cl–Cd 180°). That count leaves out Cs.", "No moments survive from a start with parallel spins.", "The band gap is direct, at Γ. The valence bands are as high at L, to within 0.01 eV."], "on_the_method": {"known_error": "On compounds with a large volume per atom in our tests, it missed measured formation enthalpies by 0.06 eV per atom and volumes by 1.7% on average. Its competing phases and elements may have used any of our builds. Put on one zero, their energies agreed within 0.13 meV per atom in nine of ten, but about one magnetic run in fifty ended in another state."}}, "run_times": {"relaxation_and_ground_state": ["The learned potential PET-MAD, first guess at the structure, which DFT may not use (15 atoms): 9 s on 4 vCPUs (AMD EPYC).", "r²SCAN+rVV10 single point, 2 runs (15 atoms): 37 s (18 k-points, spin-polarised) and 40 s (100 k-points) on 4 vCPUs (Intel Xeon).", "r²SCAN+rVV10 relaxation (15 atoms, 18 k-points, 6 steps): 42 s on 4 vCPUs (Intel Xeon).", "r²SCAN+rVV10 single point with band energies (15 atoms, 18 k-points, bands at 24 k-points): 7 s on 16 vCPUs (Intel Xeon).", "r²SCAN+rVV10 single point with band energies (15 atoms, 18 k-points, bands at 11 k-points): 26 s on 4 vCPUs (Intel Xeon).", "Together these used 12 vCPU-minutes."]}}